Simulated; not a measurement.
{"formula": "FrK4Br5", "space_group": "Immm", "property": "spin–orbit splittings at the band edges", "method": {"name": "r²SCAN with spin–orbit coupling", "program": "dft", "known_error": "In our tests on 11 semiconductors with no atom heavier than tellurium, r²SCAN's split-off energies were typically 5% under the measured ones (in Carrier and Wei, arXiv:cond-mat/0403409), while its gaps are usually too narrow, and its spin splittings have had only one test against measurement (Sakano et al., arXiv:1205.3005)."}, "notes": ["The bands, and so the gap, were made self-consistent with spin–orbit coupling, with no atom moved.", "The crystal has an inversion, which with time reversal keeps every level twofold, so no band's spins are split.", "Coordinates of k are in the reciprocal axes of the conventional cell.", "The remaining notes are on the crystal's structure and ground state.", "Nearly all the compounds of Fr from which the hull is built are copies of like elements' compounds, so a missing competing phase is likelier than usual.", "The gap of a halide in r²SCAN+rVV10 is typically 25 to 35% too narrow, by our tests.", "With spin–orbit coupling a gap in r²SCAN+rVV10 is usually too narrow, so it needn't be nearer the real one than the gap without."], "structure": {"cell": {"a": 4.698, "b": 6.815, "c": 23.902}, "sites": [["Fr", "2a", 0, 0, 0], ["K", "4i", 0, 0, 0.2068], ["K", "4i", 0, 0, 0.3975], ["Br", "2d", 0.5, 0, 0.5], ["Br", "4j", 0.5, 0, 0.1142], ["Br", "4j", 0.5, 0, 0.3025]], "relaxed_in": "r²SCAN+rVV10", "starting_structure": "a guess, made by putting other elements into another crystal's structure, with its cell estimated from like compounds, by learned potentials and a fit to DFT's volumes"}, "values": {"r²SCAN_gap_without_the_coupling_eV": 4.7, "r²SCAN_gap_with_the_coupling_eV": 4.54, "valence_top_at": "zone-boundary point k = (0.5, 0, 0.5)", "conduction_bottom_at": "Γ", "valence_spin_splitting_meV": 0, "valence_spin_splitting_coefficient_α_eV_Å": 0, "conduction_spin_splitting_meV": 0, "conduction_spin_splitting_coefficient_α_eV_Å": 0}, "ground_state": {"method": "r²SCAN+rVV10", "program": "dft", "energy_above_hull_meV_per_atom": 35, "magnetic_order": "none"}, "notes_on_the_results": {"notes": ["Without the coupling, neither edge is a threefold level that lies clear of the other bands, so no split-off energy is given."]}, "run_times": {"this_property": ["r²SCAN single point, 2 runs (10 atoms): 11 s (25 k-points) and 31 s (96 k-points) on 4 vCPUs (Intel Xeon).", "r²SCAN single point with band energies (10 atoms, 25 k-points, bands at 59 k-points): 11 s on 16 vCPUs (Intel Xeon).", "r²SCAN single point with band energies (10 atoms, 25 k-points, bands at 26 k-points): 31 s on 4 vCPUs (Intel Xeon).", "r²SCAN+SOC single point with band energies (10 atoms, 25 k-points, with a search for the band edges over many further k-points): 3.3 min on 16 vCPUs (Intel Xeon).", "Together these used 60 vCPU-minutes."]}}